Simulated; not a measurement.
{"formula": "KLaMo2O8", "space_group": "P-3m1", "property": "orbital make-up of the electronic states", "method": {"name": "r²SCAN, with Löwdin's projections of the states", "program": "our DFT code", "known_error": "In our tests on 61 crystals, our DFT code and VASP agreed within 0.05 eV on a centre and 1 point on a share nine times in ten, but another choice of orbitals often changes a share by 10 to 60% of itself, and typically moves a centre by 0.1 eV, or by 0.3 for an early metal's d and 0.7 for a metal's p."}, "notes": ["Our DFT code projects the states on free atoms' orbitals, made orthogonal by Löwdin's method, and our own script averages over energy, so counts and shares are approximate.", "A shell's centre is the mean energy of the middle 80% of its filled states, over all its element's atoms, and its marks are the means around their 10% and 90% points. Its count includes its share of the bonds, so a formally empty shell has one too.", "What a shell has below the lowest energy that is counted, as in the 2s bands of N, O and F, is left out, so its count can be short.", "Energies are from the valence-band top, and states are counted down to −12 eV, or −17 for K 3p. A shell may have gaps between its marks, so its centre is a mean and needn't be a level. Weight in a distant band can pull a mark far out, and the centre too.", "The shares of the highest filled and the lowest empty state are means over any states that are degenerate with them. Those within 0.3 eV can differ, since a flatter band nearby can outweigh that state.", "The rest of the states lies in shells that aren't named, such as most elements' outer s, or in no orbital, as between the atoms. Most metals' empty p shells aren't projected on, so their neighbours' counts and shares take in part of that weight.", "The d shell of La is wide enough to take in part of the neighbours' states, so its weight in the filled states can be too high.", "The f shell of La is empty in the free atom, so its count is mixed in from other states, and its weight in the filled states depends much on the projection.", "r²SCAN puts the empty f levels of La too low, so their share of the lowest empty states can be too high.", "The remaining notes are on the crystal's structure and ground state.", "In a wide-gap oxide of Ti, V, Nb, Ta, Mo or W, the gap in r²SCAN is typically 0 to 15% below the measured edge of absorption, by our tests."], "caution": "The crystal's structure or ground state is in some doubt; see the notes after the results.", "structure": {"cell": {"a": 6.064, "c": 7.572}, "sites": [["K", "1a", 0, 0, 0], ["La", "1b", 0, 0, 0.5], ["Mo", "2d", "1/3", "2/3", 0.2153], ["O", "2d", "1/3", "2/3", 0.9881], ["O", "6i", 0.173, 0.827, 0.2932]], "relaxed_in": "r²SCAN", "starting_structure": "a calculated one from the Open Quantum Materials Database"}, "values": {"filled_shells": {"K 3p": {"electrons_per_atom": 6.0, "centre_eV": -10.74, "lower_mark_eV": -10.8, "upper_mark_eV": -10.7}, "La 5d": {"electrons_per_atom": 1.0, "centre_eV": -2.25, "lower_mark_eV": -3.7, "upper_mark_eV": -0.6}, "La 4f": {"electrons_per_atom": 0.2, "centre_eV": -1.28, "lower_mark_eV": -3.0, "upper_mark_eV": -0.3}, "Mo 4d": {"electrons_per_atom": 3.4, "centre_eV": -3.08, "lower_mark_eV": -3.6, "upper_mark_eV": -2.7}, "O 2p": {"electrons_per_atom": 4.7, "centre_eV": -1.39, "lower_mark_eV": -3.3, "upper_mark_eV": -0.2}}, "shares_within_0.3_eV_of_the_valence_band_top_percent": {"O 2p": 97, "the rest": 2}, "shares_within_0.3_eV_of_the_conduction_band_bottom_percent": {"Mo 4d": 50, "O 2p": 28, "La 5d": 13, "La 4f": 3, "the rest": 5}, "shares_of_the_highest_filled_state_percent": {"O 2p": 98, "the rest": 1}, "shares_of_the_lowest_empty_state_percent": {"Mo 4d": 52, "O 2p": 23, "La 5d": 21, "the rest": 4}}, "ground_state": {"method": "r²SCAN", "program": "our DFT code", "energy_above_hull_meV_per_atom": 64, "magnetic_order": "none"}, "notes_on_the_results": {"notes": ["The highest energy at which K 3p holds most of the states is −10.68 eV, and the next band begins 6.90 eV above that.", "The remaining notes are on the crystal's structure and ground state.", "The crystal lies 64 meV per atom above another structure of this formula, one from our own calculations in space group I-4."]}, "run_times": {"this_property": ["Our DFT code, r²SCAN single point with density of states (12 atoms, 100 k-points, 968-point k-mesh for the density of states): 7 s on 16 vCPUs (AMD EPYC)."]}}